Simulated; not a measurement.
{"formula": "Sr3Ta6Si4O26", "space_group": "P-62m", "property": "point defect", "of": {"defect": "N on O's site", "site": ["O", "3g", 0.713, 0, 0.5]}, "method": {"name": "r²SCAN supercell at one k-point, searched from several starting structures in PBEsol, corrected for its size, and set against HSE06's band edges", "program": "VASP 6.6.1, with our DFT code for the band edges and the permittivity, and pydefect 0.10.1 for the correction", "known_error": "Twenty-four acceptors' levels were 0.26 eV from measured ones on average, and mostly too deep; formation energies were 0.5 eV off for Schottky and Frenkel pairs, nearly all in halides, and a like calculation of neutral oxygen vacancies was 0.8 eV off."}, "notes": ["The remaining notes are on the crystal's structure and ground state.", "In a wide-gap oxide of Ti, V, Nb, Ta, Mo or W, the gap in r²SCAN is typically 0 to 15% below the measured edge of absorption, by our tests."], "values": {"host_band_gap_eV": 4.71, "stable_charges": [3, 2, 1, -1], "further_charges_may_be_stable": true, "transition_levels": [{"charges": "+3/+2", "above_valence_band_eV": 1.42, "below_conduction_band_eV": 3.29}, {"charges": "+2/+1", "above_valence_band_eV": 1.74, "below_conduction_band_eV": 2.97}, {"charges": "+1/-1", "above_valence_band_eV": 2.05, "below_conduction_band_eV": 2.66}], "formation_energy_with_fermi_level_at_valence_band_top_eV": {"+3": -2.56, "+2": -1.14, "+1": 0.6, "0": 2.73, "-1": 4.7}, "formation_energy_with_fermi_level_in_mid_gap_eV": 2.34, "growth_for_these_energies": {"favours_the_defect": "most", "chemical_potentials_from_elements_at_0_K_eV": {"N": -1.03, "O": -3.68}, "in_equilibrium_with": ["N₂ gas at 1000 K and 1 bar", "solid SiO₂ from the Materials Project", "solid Si₂ON₂ from the Materials Project"]}, "unpaired_electrons": {"+3": 0, "+2": 1, "+1": 2, "-1": 0}, "capture_of_a_carrier": {"charge_before": 0, "captures": "electron", "zero_phonon_line_eV": 2.75, "relaxation_energy_eV": 1.53, "mean_phonon_energy_meV": 63, "huang_rhys_factor": 24.3, "classical_barrier_to_nonradiative_capture_eV": 0.24, "emission_peak_if_radiative_eV": 1.22, "emission_width_at_300_K_eV": 0.8}}, "structure": {"cell": {"a": 8.932, "c": 7.633}, "sites": [["Sr", "3f", 0.3993, 0, 0], ["Ta", "6i", 0.7616, 0, 0.255], ["Si", "4h", "1/3", "2/3", 0.2891], ["O", "2d", "1/3", "2/3", 0.5], ["O", "3f", 0.7848, 0, 0], ["O", "3g", 0.713, 0, 0.5], ["O", "6i", 0.187, 0, 0.2713], ["O", "12l", 0.1774, 0.6868, 0.2061]], "relaxed_in": "r²SCAN", "starting_structure": "a measured one from the Crystallography Open Database"}, "ground_state": {"method": "r²SCAN", "program": "our DFT code", "energy_above_hull_meV_per_atom": 5, "magnetic_order": "none"}, "notes_on_the_results": {"notes": ["Charges from +3 to −1 were calculated, in a supercell of 117 atoms whose images lie 11.7 Å apart. There, at one mean-value k-point, away from Γ, VASP relaxed 20 defect structures with PBEsol, and then, with r²SCAN, the best at each charge that the defect held. A relaxation stops, often at its first step in the second functional, once it is predicted to gain under 4 meV more in the first or 8 meV in the second, and that gain is counted. One that runs out of steps may have up to 50 meV left. The size correction (after Kumagai and Oba) uses a static permittivity of 30 to 71 by axis. Of three sites it is on the one that is lowest at a charge of −1, by 0.04 and 0.08 eV in PBEsol. Its other charges were started only there, and on another site its levels may differ. Of the five sites that O has, only three were calculated.", "Aligned by the mean electrostatic potential, HSE06's valence-band top lies 0.74 eV below r²SCAN's, and its conduction-band bottom 0.26 eV above r²SCAN's, whose gap is 3.70 eV with the supercell's settings. These values leave out spin–orbit coupling, which narrows the ground state's gap by 0.04 eV. Unless it is said below, a deep level stays put while those edges move, so its depth changes by that edge's shift.", "The level (+1/−1) takes more than one electron at once, but there the charge 0 lies 0.09 eV higher, so near that a negative U isn't shown.", "At a charge of −1, it has 2 Ta at 1.87 Å, where O had 2 Ta at 1.92 Å. At a charge of +1, with two unpaired electrons and 78% of the atoms' spin on one N, it has 2 Ta at 2.15 Å, where O had 2 Ta at 1.92 Å. At a charge of +2, with one unpaired electron and 68% of the atoms' spin on one N, it has 1 O at 1.38 Å and 1 Ta at 2.10 Å, where O had 2 Ta at 1.92 Å (of which 1 Ta is now 2.31 Å away), and lies 0.6 Å off the site, and one O atom has moved 1.1 Å towards the defect's site. At a charge of +3, it has 2 O at 1.45 to 1.53 Å and 1 Ta at 2.08 Å, where O had 2 Ta at 1.92 Å (of which 1 Ta is now 2.75 Å away), and lies 1.4 Å off the site, and one O atom has moved 0.9 Å towards the defect's site.", "These energies put the crystal 5 meV per atom above its competing phases of other formulas, which is within the functional's error, so it is taken as level with them, which narrows the chemical potentials' range or fixes them.", "At a charge of 0 the defect can capture an electron from the conduction-band bottom, which frees 2.75 eV. The atoms then move, by 3.5 amu^½ Å in mass-weighted distance, and give 1.53 eV to phonons, so the emission peaks at 1.22 eV. Of that relaxation, 0.41 eV is the correction for the cell's size, mostly for the ions' polarisation beyond it. The motion and its forces are only those within the cell. By the forces that set off that motion, the phonons' mean energy is 63 meV, and so the Huang–Rhys factor is 24. That makes the band 0.73 eV wide at half its height in the cold, and 0.80 eV at 300 K. The two states' parabolas cross 0.24 eV up, which is the classical barrier to capture without light. Any error in HSE06's gap passes into these energies. This capture is at the level (0/−1), 1.96 eV above the valence-band top and 2.75 eV below the conduction-band bottom. That isn't among the levels above, since the state at a charge of 0 misses being stable by 0.09 eV where it comes nearest. In that state, with one unpaired electron and 72% of the atoms' spin on one N, it has 2 Ta at 1.99 Å, where O had 2 Ta at 1.92 Å. Stiff modes rule the phonons' mean energy, so the Huang–Rhys factor is a lower bound. In our tests in GaN, this method's emission peaks were 0.15 to 0.9 eV too low.", "N₂ and O₂ are taken as no richer than at 1000 K and 1 bar, and all else is at 0 K. With the Fermi level less than 0.85 eV above the valence-band top, or less than 0.01 eV below the conduction-band bottom, its energy is below zero, so it would form until it had pushed the Fermi level back.", "No charge more positive than +3 was calculated, though it may reach one, so a level may be missing, and the formation energy too high. Each charge's spin was chosen at a k-point that splits degenerate levels, and in PBEsol unless another came close there, so a higher one may be the true one. Only the nearest neighbours are listed, so longer bonds may be left out. In such a compound of Ta, HSE06's gap may be too wide as well as too narrow, and the levels' depths err with it. The edges' error also passes into the formation energies of charged states, and of those with a shallow or localised carrier."]}, "run_times": {"this_property": ["Our DFT code, HSE06 single point (39 atoms, 3×3×3 k-mesh): 2.5 min on 16 vCPUs (AMD EPYC).", "Our DFT code, r²SCAN single point with band energies (39 atoms, 4×4×4 k-mesh, bands at 4 k-points): 16 s on 16 vCPUs (AMD EPYC).", "Our DFT code, r²SCAN DFPT Γ-point phonons, permittivity and Born charges with their ground state (39 atoms, 3×3×3 k-mesh, further k-points of its own for the field's response): 2.7 min on 16 vCPUs (AMD EPYC).", "pydefect, finite-size charge corrections, 24 runs: 2 to 4 s each on 4 vCPUs (AMD EPYC), summing to 72 s.", "Its runs, timed or not, include those on the perfect crystal, and any on an element, but not those behind its hull of competing phases."]}}